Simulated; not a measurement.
{"material": "amorphous Ga₈Se₆₂S₃₀", "nominal_atomic_percent": {"Ga": 8.0, "S": 30.0, "Se": 62.0}, "how_its_cells_were_made": "A learned potential (a NEP) cooled 6 melts of about 100 atoms (starting temperature 1200 K) at 0.7 K/ps, under 0.3 GPa, and another, PET-MAD, annealed them. VASP, in r²SCAN+rVV10 without spin, then relaxed each glass's atoms and volume at 0 K. The melts were cooled under a load, which was chosen to bring six trial glasses near their measured densities. So fast a quench leaves more disorder than a real glass has, and the composition may really crystallise or unmix.", "cell": "Number 1 of 6. One cell's values scatter about the glass's.", "atoms_in_the_cell": {"Ga": 8, "S": 30, "Se": 62}, "structure": {"method": "A learned potential's quench, last relaxed in r²SCAN+rVV10 by our DFT code.", "cubic_cell_side_angstrom": 14.312, "positions_angstrom": {"Ga": [[0.36, 11.95, 10.57], [3.59, 12.38, 10.88], [1.57, 7.13, 7.25], [1.74, 10.87, 7.46], [13.48, 9.01, 9.25], [2.66, 8.97, 10.34], [12.65, 12.23, 7.88], [11.9, 6.08, 8.0]], "S": [[13.84, 10.27, 7.34], [9.19, 2.12, 12.51], [12.35, 1.41, 12.61], [3.44, 5.79, 7.24], [7.66, 4.09, 8.42], [12.62, 12.58, 10.12], [11.22, 4.32, 9.29], [2.84, 8.96, 8.01], [12.63, 1.14, 7.41], [1.88, 12.49, 14.25], [4.72, 9.89, 3.47], [3.14, 3.91, 2.8], [10.53, 11.72, 7.17], [11.85, 10.1, 13.68], [7.66, 10.67, 9.28], [11.98, 6.22, 0.57], [0.51, 9.69, 10.99], [2.89, 6.79, 10.91], [6.31, 3.34, 13.98], [9.89, 3.96, 2.19], [0.72, 7.01, 5.17], [13.11, 11.72, 4.19], [2.76, 3.52, 13.4], [2.81, 4.2, 6.12], [1.7, 12.98, 12.19], [11.81, 8.78, 4.84], [10.96, 5.16, 11.15], [10.5, 7.86, 8.05], [8.1, 7.34, 10.99], [13.57, 13.84, 6.56]], "Se": [[12.98, 9.65, 3.2], [9.51, 13.87, 10.06], [7.38, 10.98, 13.79], [13.44, 6.42, 2.19], [6.16, 9.24, 5.0], [7.06, 8.87, 0.55], [8.41, 1.56, 10.51], [2.54, 11.86, 5.49], [13.75, 1.5, 9.31], [9.44, 6.8, 3.57], [1.2, 5.96, 1.09], [10.73, 2.76, 3.83], [6.16, 7.24, 11.89], [14.23, 4.97, 5.58], [4.41, 10.25, 11.29], [5.55, 13.77, 3.77], [13.83, 13.13, 2.76], [1.49, 1.05, 1.52], [14.11, 6.71, 8.93], [1.21, 2.85, 3.02], [2.03, 12.74, 8.98], [11.08, 11.45, 0.91], [6.08, 6.07, 2.22], [0.65, 3.83, 12.93], [9.65, 9.03, 4.51], [4.69, 2.92, 4.04], [5.61, 1.45, 2.42], [10.18, 13.35, 14.16], [8.68, 3.47, 6.53], [2.64, 9.88, 4.2], [11.65, 0.8, 0.36], [11.34, 4.08, 0.51], [3.25, 1.38, 10.59], [9.31, 0.87, 3.2], [11.15, 9.17, 9.7], [5.83, 12.22, 0.62], [9.28, 8.03, 0.58], [1.11, 10.52, 0.32], [11.9, 5.24, 5.76], [7.24, 5.24, 0.36], [0.83, 3.34, 8.92], [2.95, 9.04, 14.23], [6.34, 1.04, 7.91], [7.2, 12.72, 2.56], [8.02, 12.15, 10.82], [7.48, 5.68, 4.12], [8.84, 5.22, 11.63], [5.91, 11.29, 8.05], [10.12, 8.93, 12.85], [0.2, 1.48, 12.51], [7.75, 1.66, 14.13], [9.63, 13.66, 6.75], [2.58, 2.51, 7.55], [2.7, 7.62, 1.75], [3.84, 3.44, 11.45], [6.87, 11.31, 5.91], [5.62, 3.29, 8.29], [1.92, 13.61, 3.0], [4.85, 6.54, 9.97], [5.09, 14.21, 10.99], [10.17, 13.42, 4.38], [7.3, 1.62, 5.85]]}}, "density": {"method": "The volume that VASP's r²SCAN+rVV10 gave after the learned potential's quench.", "known_error": "It was about 4% under the measured density in 32 chalcogenide glasses and films.", "g_per_cm3": 3.63}, "thermal_conductivity": {"method": "Calculated by the harmonic theory of Allen and Feldman, in r²SCAN+rVV10 without spin, by our plane-wave PAW DFT code. That relaxed the cell's atoms again at its volume, to 0.003 eV/Å, and found its force constants by perturbation theory, at 420 eV and Γ. They were interpolated to 4×4×4 wavevectors. The long-ranged forces of the Born charges are left out in this cell, where the filled and empty levels at that k-point, which may be a defect's, lie within 0.5 eV, and the levels there are smeared by 0.05 eV. A mode's diffusivity sums its couplings to the others by the heat flux, and we gave that sum's delta function a Gaussian's standard deviation of 0.41 meV, which is four spacings of the lower half of the modes. The modes have Bose–Einstein statistics, and the structure is frozen at every temperature. Anharmonicity, the long free paths of sound waves, any electrons' heat and a film's interfaces are left out.", "known_error": "It usually reads low, and it failed its check on changes. For about 35 chalcogenide glasses and films at room temperature, it gave a median of about 0.75 of the measured value, and 0.6 to 1.15 for eight in ten. Most bulk selenides read about 0.7, as did Ge₂Sb₂Te₅, the best-measured film, while one laboratory's films and two Te-rich glasses mostly read high. It followed the changes among bulk Ge–Ga–Se glasses, but among like tellurides it did worse than assuming none. Other temperatures are unchecked, and many such glasses soften or crystallise below 600 K.", "at_300_k_w_per_m_k": 0.139, "along_x_y_and_z_at_300_k_w_per_m_k": [0.126, 0.164, 0.127], "by_temperature_w_per_m_k": {"100 K": 0.13, "150 K": 0.135, "200 K": 0.137, "250 K": 0.138, "300 K": 0.139, "400 K": 0.14, "500 K": 0.14, "600 K": 0.14}}, "run_times": ["r²SCAN+rVV10 relaxation, perturbation theory and Allen–Feldman sums in our DFT code (100 atoms): 3,108 s on 16 vCPUs (AMD EPYC)."]}